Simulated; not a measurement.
{"formula": "Zr5FePb3", "space_group": "P6_3/mcm", "property": "magnetic moments under pressure", "method": {"name": "r²SCAN, from cells of slightly less and more volume with the shape and atoms relaxed, at 0 K", "program": "dft", "known_error": "In our tests of r²SCAN on three strongly magnetic metals, the net moment's fall with pressure was within 12% of the measured one in two of them, but three times too small in YFe₂, and in 29 crystals whose d ln m/d ln V was 1 or more, another meta-GGA found no magnetic order in half, and typically differed by a factor of two in the rest."}, "notes": ["The values leave out spin–orbit coupling.", "The remaining notes are on the crystal's structure and ground state.", "r²SCAN puts the magnetic metals Cr, Fe and Co too low in energy beside many of their compounds, so one that has been made can seem unstable, most of all where that element is among its competing phases.", "r²SCAN can give a metal moments that are too large, or that the real one lacks, and can choose the wrong order."], "structure": {"cell": {"a": 8.783, "c": 5.917}, "sites": [["Zr", "4d", "1/3", "2/3", 0], ["Zr", "6g", 0.2528, 0, 0.25], ["Fe", "2b", 0, 0, 0], ["Pb", "6g", 0.6108, 0, 0.25]], "relaxed_in": "r²SCAN", "starting_structure": "a calculated one from the Open Quantum Materials Database"}, "values": {"log_moment_slope_with_log_volume": 1.07, "hydrostatic_bulk_modulus_GPa": 105}, "ground_state": {"method": "r²SCAN", "program": "dft", "energy_above_hull_meV_per_atom": 9, "magnetic_order": "ferromagnetic"}, "notes_on_the_results": {"notes": ["With 2% less and more volume (steps of 0.02 in ln V), and the shape and atoms relaxed, in the same magnetic order, the pressure changes by +2.21 and −2.01 GPa, which is a bulk modulus of 105 GPa. Each 1% of volume changes a by 0.32% and c by 0.36%.", "The integral of the spin density's size, which is 0.47 μB per atom, changes by −2.14% when squeezed and by +2.13% when stretched, so d ln m/d ln V is 1.07. The net moment changes by +0.022 and −0.018 μB per formula unit."]}, "run_times": {"this_property": ["r²SCAN relaxation in a fixed cell, 5 runs (18 atoms, 324 k-points, spin-polarised): from 40 s (1 step) to 71 s (3 steps) on 16 vCPUs (AMD EPYC), summing to 4.6 min."]}}